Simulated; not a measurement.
{"title": "HF breaking the Si–Si back bond of (*Si)₃Si(CH₃), on Si(111), with one CH₃ on each top Si atom", "sort": "cleavage of a back bond", "process": "chemical etching, by neutral molecules or atoms in a vacuum, with no ions, light or solvent", "equation": "(*Si)₃Si(CH₃) + HF(g) → (*Si)₂SiF(CH₃) + *SiH", "notation": "A star marks an atom that is bound to the rest of the solid, a dot a dangling bond, and (g) one molecule or atom in the gas.", "surface": "Si(111), with one CH₃ on each top Si atom.", "molecules": ["HF, hydrogen fluoride"], "series": [{"series": "A molecule breaks one of a surface atom's bonds (the proton's relay: none; the surface: Si(111), with one CH₃ on each top Si atom; the site: 1; the bond: to *Si (a back bond); the atom's end groups: (CH₃); the atom's bonds to the solid: 3)", "what_changes": "the etchant", "here": "HF"}, {"series": "A molecule breaks one of a surface atom's bonds (the etchant: HF; the surface: Si(111), with one CH₃ on each top Si atom; the site: 1; the bond: to *Si (a back bond); the atom's end groups: (CH₃); the atom's bonds to the solid: 3)", "what_changes": "the proton's relay", "here": "none"}, {"series": "A molecule breaks one of a surface atom's bonds (the etchant: HF; the proton's relay: none; the atom's end groups: (CH₃); the atom's bonds to the solid: 3; the kind of bond: one to the solid)", "what_changes": "the surface and its site", "here": "Si(111), with one CH₃ on each top Si atom; site 1; (*Si)₃Si(CH₃); bond to *Si (a back bond)"}], "method": {"slab": "The slab was cut from the bulk crystal, with 3 bilayers and an H-capped back. The lowest bilayer and its H are held. For this record DFT relaxed all but the 27 held atoms of the slab's 99 (Si₅₄C₉H₃₆), in a periodic cell of 11.53 by 11.53 Å at 120° (1.15 nm²) that is 27.5 Å high. The cell's sides and the held atoms' places were set beforehand, with our DFT code, another plane-wave PAW code.", "dft": "Plane-wave PAW DFT in VASP 6.6.1, with a cutoff of 500 eV, a 2×2 mesh of k-points shifted from Γ by 0.5 and 0.5 of a step, Gaussian smearing of 0.01 eV and a dipole correction. Each gas is one molecule in a box, at the same cutoff. The PAW datasets are VASP's C_GW_new, F_GW_new, H_GW and Si, whose projectors are applied in real space on slabs. Structures were converged on r²SCAN+rVV10's own forces, to 0.03 eV/Å unless a doubt says otherwise, by our optimiser, in which a learned potential only chooses the next point. Each energy is then a single point from a fresh start, with its total moment held at a whole number. Where a closed shell on a slab had orbitals that polarise easily, or a narrow gap, a start with opposed moments was tried too, and a triplet if that won, if the gap was narrow or, in r²SCAN+rVV10, if one atom had filled and empty levels close together. A molecule with a small gap was tried at other total moments. Other methods began from r²SCAN+rVV10's moments, and on a slab kept an open shell's total. The lowest state is given, and that search can miss a lower one. The values in HSE06-D3(BJ), rev-vdW-DF2 and RPBE are such single points on r²SCAN+rVV10's structures, and not those methods' own minima or saddles. RPBE has no dispersion term, so can put a state that dispersion binds, as it does a large adsorbed molecule, far too high. Short launches in RPBE start each run, seed its spins, and print the charges of r²SCAN+rVV10's orbitals, which they then hold still. Their energies and forces, of which VASP can warn, aren't used. HSE06's exact exchange is on VASP's coarser grid (PRECFOCK = Fast), which by an estimate puts about 1% of such cases off by 0.02 to 0.05 eV, or over 10% of a small value.", "search": "Paths were searched with the potential PET-MAD (PET-MAD-S 1.6, learned from r²SCAN without spin), with D3(BJ) added. From 3 choices of reacting atoms it relaxed 112 poses with the bonds half made, tried to climb from 16 of them to saddles, and drove the bonds from 10 other starts, and found 12 paths, repeats included. 3 of the lowest paths were then tried in DFT. Each saddle has a negative curvature in DFT, and was followed down on both sides. A lower path, or another reaction altogether, may exist. Any barrier between the gas and the path's start wasn't searched for in DFT. Beside those counts, a second search from 40 new starts, with another learned potential, offered DFT one further path. The lowest product was also sought by a second search, from new starts. ", "zero_point_terms": "They are harmonic, from the vibrations of 14 atoms at and around the reacting bonds, with all the others held. DFT's are from central differences of 0.03 Å, which soften the turning of an X–H, so that a free H₂'s or HF's reads up to about 200i cm⁻¹. "}, "known_errors": ["Where 17 saddles from the same search were set against experiments, mostly for small molecules on silicon and metals, r²SCAN+rVV10's energy from the gas was off by 0.38 eV on average (70% of their mean size), and too low in 16. Against seven measured activation energies of eliminations from silanes, halodisilanes and germanes in the gas, r²SCAN+rVV10 with zero-point terms was off by 0.18 eV on average (8%), and missed our mark on the changes between like reactions (0.28 eV off, or about 100% of their mean size). On those molecules ωB97M-V (7%) and CCSD(T) (5%) met our marks. The highest step of one atom's removal didn't predict the measured activation energies of eight whole etches of Si and SiO₂, and missed our mark. Three of those, all by halogens or their atoms, had a stage for which no path to a stable product was found, and the other five were off by 0.8 eV on average (about 80%). These checks, and any counts of repeated searches, are from calculations in our DFT code, another code. The quickest 26 of 28 steps that were searched afresh in both codes had the same sort of outcome, though in one a search found only a part of the path. Their r²SCAN+rVV10 barriers and other energies differed by a mean 0.018 eV (under 2%), and by at most 0.05 eV but for two reaction energies (0.13 and 0.28 eV), whose searches probably found different products. The other 2 weren't compared.", "In a random 44 steps with a whole barrier, a harder search from another seed moved that by a mean 0.04 eV (3%), and lowered no highest saddle by over 0.05 eV, but in two it found only a barrier 0.3 or 0.5 eV (5 or 48%) higher. Of eight with a partial or stray path, it lowered one by 1.05 eV (75% of those barriers' mean). Of 11 with no barrier, it gave a saddle in one. ", "Energies are electronic ones, extrapolated to no smearing, with no zero-point, thermal or entropy terms and no spin–orbit coupling. They hold for this slab and coverage, and the slab's size wasn't varied for this case."], "reacting_bonds": {"mechanism_searched": "The reacting Si atom gains F, and the Si atom from which it parts gains H.", "site_and_mechanism": "directly", "bonds_to_form": ["Si46–F100", "Si45–H101"], "bonds_to_break": ["F100–H101", "Si46–Si45"]}, "outcome": "Two saddles were found on the path. On the way other bonds change, and later change back (in intermediate 1, Si46–H101 and Si52–F100 formed). ", "values": [{"quantity": "barrier", "definition": "The energy of saddle 1 less that of the path's start. It's the path's largest rise from a minimum to a later saddle.", "eV": {"r²SCAN+rVV10": 2.01, "HSE06-D3(BJ)": 2.28, "rev-vdW-DF2": 1.89, "RPBE": 2.45}, "agreement": "The slab's 3 methods with dispersion span 0.39 eV, or 19% of r²SCAN+rVV10's value.", "zero_point_term_to_add_eV": {"r²SCAN+rVV10": -0.11}}, {"quantity": "saddle's energy from the gas", "definition": "The energy of saddle 1 less that of the reactants apart. It's negative where the saddle lies below the gas's level.", "eV": {"r²SCAN+rVV10": 1.85, "HSE06-D3(BJ)": 2.15, "rev-vdW-DF2": 1.77, "RPBE": 2.44}, "agreement": "The slab's 3 methods with dispersion agree on the sign, and span 0.38 eV, or 21% of r²SCAN+rVV10's value. RPBE, without dispersion, has the same sign as r²SCAN+rVV10.", "zero_point_term_to_add_eV": {"r²SCAN+rVV10": -0.07}}, {"quantity": "reverse barrier", "definition": "The energy of saddle 1 less that of the path's end. It's the largest such rise on the way back from the path's end.", "eV": {"r²SCAN+rVV10": 1.77, "HSE06-D3(BJ)": 1.82, "rev-vdW-DF2": 1.59, "RPBE": 1.66}, "agreement": "The slab's 3 methods with dispersion span 0.23 eV, or 13% of r²SCAN+rVV10's value.", "zero_point_term_to_add_eV": {"r²SCAN+rVV10": -0.11}}, {"quantity": "adsorption energy", "definition": "The energy of the path's start less that of the reactants apart. It's negative where the gas binds, before it reacts. Only places near the reacting sites were searched.", "eV": {"r²SCAN+rVV10": -0.16, "HSE06-D3(BJ)": -0.13, "rev-vdW-DF2": -0.13, "RPBE": -0.01}, "agreement": "The slab's 3 methods with dispersion agree on the sign, and span 0.03 eV, or 19% of r²SCAN+rVV10's value.", "zero_point_term_to_add_eV": {"r²SCAN+rVV10": 0.04}}, {"quantity": "reaction energy", "definition": "The energy of the path's end less that of the reactants apart. It's negative where the step releases energy. The product is the minimum in which this path ends, and may not be the lowest.", "eV": {"r²SCAN+rVV10": 0.08, "HSE06-D3(BJ)": 0.33, "rev-vdW-DF2": 0.17, "RPBE": 0.78}, "agreement": "The slab's 3 methods with dispersion agree on the sign, and span 0.25 eV. RPBE, without dispersion, has the same sign as r²SCAN+rVV10.", "zero_point_term_to_add_eV": {"r²SCAN+rVV10": 0.05}}, {"quantity": "reaction energy to the lowest product found", "definition": "The same equation's energy, to the lowest product found, which another step's search on this surface had reached, and DFT relaxed again here. No path to that product is given. This case's series take this value. Its route or site: directly. In it Si43 is bonded to H101, Si28, Si52 and Si47; Si46 is bonded to F100, C64, Si37 and Si45; F100 is bonded to Si46; H101 is bonded to Si43.", "eV": {"r²SCAN+rVV10": -0.07, "HSE06-D3(BJ)": 0.17, "rev-vdW-DF2": 0.06, "RPBE": 0.72}, "agreement": "The slab's 3 methods with dispersion disagree on the sign, and span 0.24 eV. RPBE, without dispersion, has the opposite sign to r²SCAN+rVV10."}], "rate_constants": {"about": "log₁₀ of rates in s⁻¹ over one saddle at one site, by harmonic transition-state theory. Each takes its method's energies, and r²SCAN+rVV10's quantum vibrations of the atoms that the zero-point terms cover, with those under 50 cm⁻¹ raised to that. The spread is that of the methods with dispersion. It isn't the whole error, since tunnelling, other paths, anharmonic motion and the other atoms' entropy are left out. None is given where a barrier is too low for the theory, or from a molecule that the method binds by under 3kT. They haven't been checked against measurements, and aren't rates of growth or etching.", "tables": [{"of": "From the gas over saddle 1. It's for a free site and an ideal gas at 1 Torr, and holds while adsorbed molecules mostly desorb again. None is given where they would mostly fill the site.", "rates": [{"celsius": 25, "log10_per_second": {"r²SCAN+rVV10": -27.2, "HSE06-D3(BJ)": -32.2, "rev-vdW-DF2": -25.8, "RPBE": -37.2}, "spread_in_decades": 6.4}, {"celsius": 250, "log10_per_second": {"r²SCAN+rVV10": -14.3, "HSE06-D3(BJ)": -17.2, "rev-vdW-DF2": -13.5, "RPBE": -20.0}, "spread_in_decades": 3.7}, {"celsius": 600, "log10_per_second": {"r²SCAN+rVV10": -7.3, "HSE06-D3(BJ)": -9.0, "rev-vdW-DF2": -6.9, "RPBE": -10.8}, "spread_in_decades": 2.1}]}, {"of": "From the path's start over saddle 1. The molecule can desorb instead, so this doesn't rank gases by how readily they react.", "rates": [{"celsius": 25, "log10_per_second": {"r²SCAN+rVV10": -20.7, "HSE06-D3(BJ)": -25.3, "rev-vdW-DF2": -18.8, "RPBE": null}, "spread_in_decades": 6.5}]}, {"of": "Backwards from the path's end over saddle 1.", "rates": [{"celsius": 25, "log10_per_second": {"r²SCAN+rVV10": -15.2, "HSE06-D3(BJ)": -16.0, "rev-vdW-DF2": -12.2, "RPBE": -13.3}, "spread_in_decades": 3.8}, {"celsius": 250, "log10_per_second": {"r²SCAN+rVV10": -2.8, "HSE06-D3(BJ)": -3.3, "rev-vdW-DF2": -1.1, "RPBE": -1.8}, "spread_in_decades": 2.2}, {"celsius": 600, "log10_per_second": {"r²SCAN+rVV10": 3.8, "HSE06-D3(BJ)": 3.5, "rev-vdW-DF2": 4.8, "RPBE": 4.4}, "spread_in_decades": 1.3}]}]}, "states": {"about": "All of these are r²SCAN+rVV10's, unless a key names another method. An atom's number is its place in the cell, and a bonded neighbour is any atom within about 1.3 times the sum of the covalent radii, which at a saddle can be a mere contact. Energies count from the surface before the step, with any arriving gas far away. An imaginary wavenumber is from DFT's curvature along a direction that the optimiser's model gave, so its size is roughly a lower limit. Stiff vibrations are the harmonic ones above 1300 cm⁻¹, of the atoms around the reacting bonds alone. A slab's gap and edges are those of the whole thin slab at its k-points, surface states and underside included, so they aren't the material's own. Those points omit Γ, so they can overstate even the slab's gap, and serve only to compare states. Where a molecule has no bound empty level, its LUMO is a state of its box. The dipole is the whole cell's, and is positive where its positive end is on top. Bader's charges are left out where their basins were doubtful, and on a slab with covalent bonds between like atoms, where their signs can mislead. Hirshfeld's are on another scale, and are usually several times smaller. ", "in_order": [{"state": "the surface before the step", "is": "a minimum", "lengths_Å": {"Si46–Si45": 2.36}, "stiff_vibrations_per_cm": [1446, 1448, 3024, 3109, 3111], "bonded_neighbours_Å": {"Si45": "Si30 2.35, Si54 2.35, Si46 2.36, Si48 2.36", "Si46": "C64 1.91, Si37 2.36, Si45 2.36, Si43 2.36"}, "hirshfeld_charges_e": {"Si45": -0.01, "Si46": 0.1}, "gap_eV": {"r²SCAN+rVV10": 1.38, "HSE06-D3(BJ)": 1.81}, "band_edges_from_the_vacuum_eV": {"r²SCAN+rVV10": {"highest_filled": -4.1, "lowest_empty": -2.71}, "HSE06-D3(BJ)": {"highest_filled": -4.37, "lowest_empty": -2.56}}, "dipole_e_Å": 0.59}, {"state": "the arriving gas", "is": "a molecule of HF", "lengths_Å": {"F100–H101": 0.92}, "stiff_vibrations_per_cm": [4055], "bonded_neighbours_Å": {"F100": "H101 0.92", "H101": "F100 0.92"}, "hirshfeld_charges_e": {"F100": -0.22, "H101": 0.22}, "homo_lumo_gap_eV": {"r²SCAN+rVV10": 9.72, "HSE06-D3(BJ)": 10.73}}, {"state": "the path's start", "is": "a minimum", "energy_eV": -0.16, "lengths_Å": {"Si46–F100": 4.91, "Si45–H101": 4.94, "F100–H101": 0.93, "Si46–Si45": 2.35}, "stiff_vibrations_per_cm": [1450, 1458, 3002, 3094, 3106, 3875], "bonded_neighbours_Å": {"Si45": "Si30 2.35, Si46 2.35, Si54 2.36, Si48 2.36", "Si46": "C64 1.91, Si37 2.35, Si43 2.35, Si45 2.35", "F100": "H101 0.93", "H101": "F100 0.93"}, "hirshfeld_charges_e": {"Si45": -0.01, "Si46": 0.1, "F100": -0.21, "H101": 0.16}, "gap_eV": {"r²SCAN+rVV10": 1.38, "HSE06-D3(BJ)": 1.81}, "dipole_e_Å": 0.26}, {"state": "saddle 1", "is": "a saddle", "energy_eV": 1.85, "lengths_Å": {"Si46–F100": 2.58, "Si45–H101": 1.67, "F100–H101": 1.51, "Si46–Si45": 2.7}, "angles_deg": {"H101–F100–Si46": 39, "Si45–Si46–F100": 71, "F100–H101–Si45": 148, "Si46–Si45–H101": 38}, "imaginary_wavenumber_per_cm": 595, "stiff_vibrations_per_cm": [1417, 1440, 1442, 3043, 3121, 3159], "bonded_neighbours_Å": {"Si45": "H101 1.67, Si48 2.35, Si30 2.36, Si54 2.38, Si46 2.70", "Si46": "H101 1.71, C64 1.89, Si37 2.34, Si43 2.36, Si45 2.70", "F100": "none", "H101": "Si45 1.67, Si46 1.71"}, "hirshfeld_charges_e": {"Si45": 0.06, "Si46": 0.17, "F100": -0.21, "H101": -0.01}, "gap_eV": {"r²SCAN+rVV10": 1.35, "HSE06-D3(BJ)": 1.78}, "dipole_e_Å": 0.44}, {"state": "intermediate 1", "is": "a minimum", "energy_eV": 1.28, "lengths_Å": {"Si46–F100": 2.85, "Si45–H101": 1.59, "F100–H101": 2.54, "Si46–Si45": 3.15}, "other_bonds_since_the_reactants": "Si46–H101 and Si52–F100 formed"}, {"state": "saddle 2", "is": "a saddle", "energy_eV": 1.43, "lengths_Å": {"Si46–F100": 2.29, "Si45–H101": 1.58, "F100–H101": 2.45, "Si46–Si45": 3.13}, "angles_deg": {"H101–F100–Si46": 39, "Si45–Si46–F100": 69, "F100–H101–Si45": 100, "Si46–Si45–H101": 8}, "imaginary_wavenumber_per_cm": 208, "stiff_vibrations_per_cm": [1435, 1440, 2108, 3034, 3115, 3152], "bonded_neighbours_Å": {"Si45": "H101 1.58, Si48 2.32, Si54 2.33, Si30 2.33", "Si46": "H101 1.59, C64 1.88, F100 2.29, Si43 2.32, Si37 2.37", "F100": "Si52 2.05, Si46 2.29", "H101": "Si45 1.58, Si46 1.59"}, "hirshfeld_charges_e": {"Si45": 0.11, "Si46": 0.23, "F100": -0.21, "H101": -0.08}, "gap_eV": {"r²SCAN+rVV10": 1.26, "HSE06-D3(BJ)": 1.71}, "dipole_e_Å": 0.49, "other_bonds_since_the_reactants": "Si52–F100 formed"}, {"state": "the path's end", "is": "a minimum", "energy_eV": 0.08, "lengths_Å": {"Si46–F100": 1.65, "Si45–H101": 1.5, "F100–H101": 2.26, "Si46–Si45": 3.3}, "stiff_vibrations_per_cm": [1439, 1453, 2054, 3023, 3090, 3219], "bonded_neighbours_Å": {"Si45": "H101 1.50, Si30 2.30, Si48 2.34, Si54 2.34", "Si46": "F100 1.65, C64 1.88, Si37 2.38, Si43 2.38", "F100": "Si46 1.65", "H101": "Si45 1.50"}, "hirshfeld_charges_e": {"Si45": 0.05, "Si46": 0.25, "F100": -0.15, "H101": -0.09}, "gap_eV": {"r²SCAN+rVV10": 1.46, "HSE06-D3(BJ)": 1.88}, "dipole_e_Å": 0.52}]}, "structures": {"about": "Positions in Å of the reacting groups and the atoms that hold them, with the vacuum along +z. The minima and saddles are r²SCAN+rVV10's. The slab is periodic in its plane, so two bonded atoms may be printed a cell apart.", "the path's start": "Si30 3.84 2.22 11.41; Si37 5.78 5.55 13.75; Si43 1.92 5.55 13.76; Si45 3.84 2.21 13.76; Si46 3.85 4.44 14.52; Si48 5.77 1.11 14.56; Si52 0.00 4.43 14.56; Si54 1.92 1.11 14.55; C64 3.84 4.43 16.43; F100 3.22 3.18 19.22; H101 3.50 3.66 18.47", "saddle 1": "Si30 3.83 2.25 11.41; Si37 5.83 5.50 13.70; Si43 1.89 5.60 13.79; Si45 3.82 2.08 13.77; Si46 3.87 4.64 14.64; Si48 5.80 1.12 14.59; Si52 0.08 4.38 14.68; Si54 1.88 0.98 14.60; C64 4.13 4.67 16.51; F100 1.90 3.38 15.75; H101 3.01 3.16 14.75", "saddle 2": "Si30 3.84 2.21 11.36; Si37 5.78 5.57 13.79; Si43 1.86 5.68 13.74; Si45 3.82 1.89 13.67; Si46 3.76 4.82 14.77; Si48 5.81 1.06 14.55; Si52 0.21 4.36 14.75; Si54 1.86 1.03 14.59; C64 4.04 4.76 16.63; F100 1.96 3.61 15.51; H101 4.02 3.35 14.21", "the path's end": "Si30 3.84 2.12 11.27; Si37 5.76 5.65 13.89; Si43 1.93 5.64 13.89; Si45 3.85 2.13 13.56; Si46 3.85 5.02 15.15; Si48 5.77 1.19 14.51; Si52 0.00 4.50 14.59; Si54 1.93 1.19 14.51; C64 3.82 5.86 16.83; F100 3.89 3.53 15.85; H101 3.84 3.63 13.59"}, "run_times": ["search for the step's paths with the learned potential PET-MAD and D3(BJ) (101 atoms): 3,383 s on 16 vCPUs (AMD EPYC).", "starts for a second search with the learned potential PET-MAD and D3(BJ) (101 atoms): 246 s on 8 vCPUs (Intel Xeon).", "searches for saddles and their ends with a learned potential, and not DFT (101 atoms): 11 s on one shared H100.", "single points on a second search's paths with the learned potential PET-MAD and D3(BJ) (101 atoms): 27 s on 4 vCPUs (AMD EPYC).", "r²SCAN+rVV10 relaxation in VASP, with the learned potential PET-MAD choosing the steps, 10 runs (99 to 101 atoms): 396 to 854 s each on 32 vCPUs (AMD EPYC, Intel Xeon).", "r²SCAN+rVV10 single point in VASP, after a rough start in RPBE, 17 runs (99 to 101 atoms): 235 to 530 s each on 32 vCPUs (AMD EPYC, Intel Xeon).", "r²SCAN+rVV10 relaxation of a molecule in VASP, with the learned potential PET-MAD choosing the steps (2 atoms): 112 s on 8 vCPUs (AMD EPYC).", "r²SCAN+rVV10 single point of a molecule in VASP, after a rough start in RPBE (2 atoms): 94 s on 8 vCPUs (AMD EPYC).", "r²SCAN+rVV10 search for saddles and their ends in VASP, with the learned potential PET-MAD choosing the steps (101 atoms): 37,087 s on 32 vCPUs (AMD EPYC).", "search for the lowest product with the learned potential PET-MAD and D3(BJ) (101 atoms): 316 s on 16 vCPUs (Intel Xeon).", "first guesses at the step's saddles with the learned potential PET-MAD and D3(BJ) (101 atoms): 265 s on 16 vCPUs (Intel Xeon).", "relaxations with a learned potential, and not DFT (101 atoms): 33 s on one shared H100.", "checks of the proposed structures with the learned potential PET-MAD and D3(BJ) (101 atoms): 14 s on 8 vCPUs (AMD EPYC).", "rev-vdW-DF2 single point in VASP, after a rough start in RPBE, 8 runs (99 to 101 atoms): 235 to 512 s each on 16 vCPUs (AMD EPYC, Intel Xeon).", "RPBE single point in VASP, after a rough start in RPBE, 8 runs (99 to 101 atoms): 189 to 320 s each on 16 vCPUs (AMD EPYC, Intel Xeon).", "HSE06-D3(BJ) single point in VASP, after a rough start in RPBE, 8 runs (99 to 101 atoms): 854 to 1,993 s each on 32 vCPUs (AMD EPYC, Intel Xeon).", "rev-vdW-DF2 single point of a molecule in VASP, after a rough start in RPBE (2 atoms): 34 s on 8 vCPUs (AMD EPYC).", "RPBE single point of a molecule in VASP, after a rough start in RPBE (2 atoms): 20 s on 8 vCPUs (AMD EPYC).", "HSE06-D3(BJ) single point of a molecule in VASP, after a rough start in RPBE (2 atoms): 30 s on 8 vCPUs (AMD EPYC).", "r²SCAN+rVV10 force constants by finite differences in VASP, 9 runs (99 to 101 atoms): 5,653 to 10,405 s each on 32 vCPUs (AMD EPYC, Intel Xeon).", "r²SCAN+rVV10 force constants by finite differences in VASP (2 atoms): 263 s on 8 vCPUs (AMD EPYC).", "r²SCAN+rVV10 search for a saddle and its ends in VASP, with the learned potential PET-MAD choosing the steps, 2 runs (101 atoms): 2,806 to 3,773 s each on 32 vCPUs (AMD EPYC, Intel Xeon)."]}